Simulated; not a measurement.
{"material": "amorphous SiO₂/largely crystalline HfO₂ with an oxide layer of 75% Pa and 25% Eu", "family": "dipole layers between amorphous silica and largely crystalline hafnia", "design": {"dopant": "Pa", "codopant": "Eu", "share": 25}, "added_cations_1e14_per_cm2": {"Eu": 1.81, "Pa": 5.44}, "method": "Learned potentials made this structure. NEP89 quenched the two films, and PET-MAD relaxed them, and then, with every mass set to 25 u, melted the middle of the stack at 5000 K, held it at 3200 K for 4.5 ps, cooled it to 1400 K in 9 ps and then to 100 K, and relaxed it. r²SCAN in VASP at 420 eV (PAW, Γ point, dipole correction) then relaxed it for up to 12 steps, towards 0.12 eV/Å. Atoms tagged 0 stayed where the potentials put them, and those tagged 2 moved as one body. A threshold shift is the vacuum step of a blank, which is the same stack with a layer of HfO₂, less this stack's. The learned potential is poor for open 4f shells, so it melted Y in place of Eu, and only the DFT relaxation tells the two apart. There Eu is trivalent, with its 4f electrons held in the core, so their levels are left out of the gap. Our DFT code has no PAW file of Eu, Gd or Yb with 4f in the core, so VASP calculated these cells. The undoped ones are our DFT code's.", "check_against_measurements": "This method missed its check: for six elements, differences between mean shifts were 0.32 V off, where 0.25 was allowed and predicting no change gives 0.44. That supports a large change's direction, and not its size. The other quantities are unchecked. No measured shift was compared for Eu. No measured shift was compared for Pa.", "limits": "There is no silicon channel, gate metal or fixed charge, and the layer was put at the interface by hand. The potentials have no explicit long-range electrostatics. PET-MAD's energies favour large dipoles more than r²SCAN's do, so it probably exaggerates differences between layers. The slab's free faces can set its gap. The melt's height is fixed by an assumed volume for each oxide, which the added thickness mostly repeats.", "note": "This is one small glass. Its step scatters from glass to glass by 0.6 to 1.2 V, depending on the layer, so only the mean of many is a prediction. A state's shares are of its weight inside VASP's PAW spheres, and another division would give other shares.", "zero_of_the_shifts": "The blank only adds HfO₂ to HfO₂, which should shift nothing, yet its vacuum step lies 0.26 ± 0.05 V from that of the stack with no layer, for an unknown cause. So the zero of these shifts is unsure by about that much, and those from the blank were mostly more negative than the measured ones.", "threshold_shift_of_all_cells_V": {"mean": -0.34, "standard_error": 0.055, "cells": 128, "mean_from_the_stack_with_no_layer": -0.075}, "r2SCAN": {"vacuum_step_hafnia_less_silica_eV": -1.683, "slab_gap_eV": 2.688, "highest_filled_state_shares": {"O": 0.93, "Si": 0.01, "Hf": 0.02, "Pa": 0.01, "Eu": 0.03}, "lowest_empty_state_shares": {"O": 0.02, "Si": 0.0, "Hf": 0.01, "Pa": 0.97, "Eu": 0.0}, "threshold_shift_V": 0.158, "largest_force_left_eV_per_angstrom": 0.099, "dopants": {"Eu": {"effective_coordination_number": 4.73, "oxygen_bond_angstrom": 2.299, "share_of_its_oxygens_on_Si": 0.6, "share_of_its_oxygens_on_Hf": 0.3}, "Pa": {"effective_coordination_number": 5.94, "oxygen_bond_angstrom": 2.218, "share_of_its_oxygens_on_Si": 0.28, "share_of_its_oxygens_on_Hf": 0.55}}, "Si_O_Si_bridges": 41, "oxygens_on_one_Si": 14, "O_O_bonds": 0}, "structure_from_the_learned_potentials": {"cell_angstrom": [10.5, 10.5, 30.0], "elements": "O Si Si O O O Si O O O O Si O Si Si O Si Si O O O Si Si O O O O O O O O O Si O O O Si Si O O O Si O O O O Si O Si O Si O O O O Si O O Si Si O O Si Si O O Si O Si O O O Hf O O Hf O O Hf O O O Hf Hf Hf O O Hf O O Hf O O Hf O O O Hf O O O O O O Hf Hf O O O O O O O O O O O Hf Hf O O O O O O Hf Hf O O Hf O O Hf Hf Hf O O O O Hf O Hf Hf Hf Pa O O O Pa Eu O Pa O O Eu O O O O O O O Pa O Pa Pa O O O O", "tags": "11011110011110101111101110110111100101000000001100000110011111001001000012212211222112212211122211111112211121121222122111212212221122222111122111111111111111111111111111", "positions_angstrom": [[1.812, 2.534, 9.4], [1.795, 8.113, 9.506], [0.545, 3.571, 8.969], [8.527, 3.369, 12.062], [10.421, 3.887, 10.417], [3.519, 4.294, 14.067], [2.67, 4.625, 12.71], [4.433, 6.752, 5.382], [5.133, 9.379, 5.878], [0.505, 8.079, 10.438], [4.88, 5.564, 9.633], [6.944, 3.645, 11.723], [2.253, 10.132, 14.488], [8.955, 9.348, 7.019], [0.063, 5.043, 14.347], [5.259, 4.156, 5.438], [9.416, 7.999, 10.743], [3.653, 9.477, 14.066], [6.394, 5.045, 12.39], [4.501, 2.081, 9.742], [6.173, 2.382, 12.322], [8.358, 6.497, 8.272], [3.627, 10.006, 11.131], [4.526, 2.228, 15.448], [2.942, 3.525, 11.551], [4.256, 7.725, 7.82], [6.61, 8.196, 12.573], [1.887, 2.846, 15.523], [6.817, 6.023, 8.196], [6.935, 3.234, 15.304], [0.283, 2.114, 12.617], [10.314, 9.178, 20.355], [5.602, 0.847, 9.525], [9.848, 2.943, 7.995], [9.446, 10.3, 8.233], [9.202, 5.908, 14.079], [4.066, 5.213, 5.816], [3.018, 2.301, 10.474], [5.896, 3.523, 7.849], [5.955, 1.586, 5.923], [10.474, 4.151, 5.706], [6.244, 3.152, 6.303], [1.408, 8.662, 8.056], [2.59, 8.597, 5.815], [10.284, 9.016, 6.093], [8.441, 7.936, 7.593], [3.411, 3.398, 15.434], [9.592, 1.395, 10.429], [6.064, 0.06, 6.537], [7.864, 3.404, 6.116], [1.165, 8.214, 6.523], [2.559, 4.74, 5.369], [1.379, 4.453, 7.872], [7.227, 1.002, 9.591], [2.84, 0.91, 11.328], [1.242, 4.994, 6.32], [0.971, 6.608, 6.352], [2.498, 6.641, 9.4], [9.856, 2.67, 11.438], [8.714, 0.3, 9.646], [5.15, 10.251, 10.64], [6.916, 3.999, 10.107], [9.262, 3.897, 6.78], [3.867, 6.323, 8.609], [2.892, 9.144, 10.015], [5.434, 0.229, 8.036], [4.122, 8.143, 6.222], [3.925, 4.187, 16.761], [6.134, 4.733, 8.91], [9.126, 5.378, 7.422], [7.634, 10.082, 6.38], [3.843, 5.244, 7.415], [1.98, 2.361, 20.426], [5.532, 7.687, 22.815], [5.531, 10.41, 22.621], [9.179, 3.307, 20.666], [9.032, 7.687, 22.813], [7.284, 5.201, 24.576], [5.686, 3.087, 17.006], [5.015, 1.822, 18.744], [9.034, 10.41, 22.622], [0.281, 2.76, 24.626], [9.032, 3.908, 24.203], [7.474, 5.683, 18.461], [6.673, 10.01, 17.651], [3.781, 5.201, 24.576], [9.03, 2.436, 22.813], [7.815, 4.934, 15.289], [3.781, 8.009, 24.628], [7.281, 2.759, 24.631], [9.207, 7.486, 20.396], [7.274, 2.408, 20.975], [0.443, 6.699, 21.057], [9.033, 9.157, 24.205], [0.282, 8.009, 24.628], [0.283, 10.452, 24.578], [8.175, 10.24, 14.201], [2.054, 5.516, 20.186], [0.842, 5.614, 15.673], [6.586, 1.174, 16.71], [1.927, 7.48, 19.237], [5.989, 9.682, 19.631], [8.986, 7.258, 18.486], [0.281, 5.202, 24.576], [2.032, 3.907, 24.203], [5.392, 7.872, 20.488], [4.526, 9.486, 17.579], [10.324, 1.465, 16.577], [7.282, 10.45, 24.578], [8.646, 5.116, 20.001], [2.044, 0.052, 19.649], [9.034, 5.161, 22.619], [3.765, 6.592, 20.989], [2.033, 10.41, 22.621], [5.532, 5.161, 22.62], [5.532, 2.436, 22.816], [1.566, 2.29, 18.486], [5.532, 3.908, 24.203], [7.281, 6.572, 23.102], [1.101, 4.86, 13.113], [1.107, 5.198, 18.32], [9.832, 3.693, 14.961], [2.032, 2.436, 22.813], [5.771, 6.984, 18.715], [3.782, 2.76, 24.629], [3.782, 1.321, 23.104], [5.386, 2.968, 20.398], [7.282, 8.009, 24.63], [2.031, 5.161, 22.62], [2.032, 9.157, 24.204], [6.246, 4.054, 18.953], [7.273, 7.223, 20.992], [0.281, 6.571, 23.102], [5.533, 9.158, 24.205], [0.28, 1.321, 23.103], [2.031, 7.688, 22.812], [3.782, 10.451, 24.579], [0.139, 1.549, 20.958], [0.827, 9.369, 17.518], [1.785, 8.753, 20.723], [3.868, 1.501, 20.971], [7.281, 1.322, 23.104], [3.781, 6.572, 23.102], [4.1, 0.038, 19.28], [8.282, 8.242, 14.142], [8.618, 9.382, 10.429], [5.004, 10.254, 14.329], [9.852, 8.011, 15.664], [4.885, 7.363, 16.583], [6.382, 1.316, 14.249], [6.76, 8.459, 16.389], [0.694, 7.336, 17.129], [8.518, 10.174, 18.412], [4.058, 7.905, 14.568], [0.758, 1.221, 14.499], [6.574, 6.522, 14.598], [8.841, 4.975, 17.059], [9.313, 7.828, 12.33], [9.391, 2.622, 18.811], [3.802, 9.142, 20.738], [3.636, 9.069, 12.444], [0.73, 3.981, 20.674], [0.273, 3.554, 17.162], [3.356, 6.016, 12.233], [5.23, 6.806, 12.779], [10.37, 0.442, 18.599], [3.392, 3.936, 20.238], [8.844, 6.755, 9.811], [2.963, 7.08, 16.865], [6.352, 5.287, 16.762]]}, "structure_after_r2SCAN": {"cell_angstrom": [10.5, 10.5, 30.0], "elements": "O Si Si O O O Si O O O O Si O Si Si O Si Si O O O Si Si O O O O O O O O O Si O O O Si Si O O O Si O O O O Si O Si O Si O O O O Si O O Si Si O O Si Si O O Si O Si O O O Hf O O Hf O O Hf O O O Hf Hf Hf O O Hf O O Hf O O Hf O O O Hf O O O O O O Hf Hf O O O O O O O O O O O Hf Hf O O O O O O Hf Hf O O Hf O O Hf Hf Hf O O O O Hf O Hf Hf Hf Pa O O O Pa Eu O Pa O O Eu O O O O O O O Pa O Pa Pa O O O O", "tags": "11011110011110101111101110110111100101000000001100000110011111001001000012212211222112212211122211111112211121121222122111212212221122222111122111111111111111111111111111", "positions_angstrom": [[1.791, 2.505, 9.393], [1.804, 8.116, 9.496], [0.545, 3.571, 8.969], [8.542, 3.295, 12.066], [10.417, 3.893, 10.416], [3.503, 4.015, 14.031], [2.75, 4.541, 12.702], [4.433, 6.752, 5.382], [5.133, 9.379, 5.878], [0.509, 8.089, 10.414], [4.888, 5.577, 9.64], [6.973, 3.623, 11.718], [2.301, 9.993, 14.404], [8.955, 9.348, 7.019], [0.116, 4.975, 14.267], [5.259, 4.156, 5.438], [9.428, 8.008, 10.731], [3.734, 9.406, 14.004], [6.526, 5.013, 12.487], [4.496, 2.077, 9.696], [6.153, 2.354, 12.234], [8.358, 6.497, 8.272], [3.664, 10.002, 11.097], [4.603, 2.04, 15.434], [2.972, 3.538, 11.463], [4.256, 7.725, 7.82], [6.767, 8.251, 12.614], [1.895, 2.631, 15.532], [6.817, 6.023, 8.196], [6.89, 3.245, 15.137], [0.345, 2.097, 12.569], [10.519, 9.106, 20.202], [5.618, 0.865, 9.508], [9.848, 2.943, 7.995], [9.446, 10.3, 8.233], [9.266, 5.881, 14.041], [4.066, 5.213, 5.816], [3.02, 2.281, 10.438], [5.896, 3.523, 7.849], [5.955, 1.586, 5.923], [10.474, 4.151, 5.706], [6.244, 3.152, 6.303], [1.408, 8.662, 8.056], [2.59, 8.597, 5.815], [10.284, 9.016, 6.093], [8.441, 7.936, 7.593], [3.431, 3.158, 15.412], [9.615, 1.381, 10.409], [6.064, 0.06, 6.537], [7.864, 3.404, 6.116], [1.165, 8.214, 6.523], [2.559, 4.74, 5.369], [1.379, 4.453, 7.872], [7.242, 1.02, 9.574], [2.884, 0.902, 11.329], [1.242, 4.994, 6.32], [0.971, 6.608, 6.352], [2.5, 6.639, 9.407], [9.889, 2.648, 11.415], [8.718, 0.301, 9.633], [5.185, 10.253, 10.612], [6.924, 4.031, 10.122], [9.262, 3.897, 6.78], [3.867, 6.323, 8.609], [2.902, 9.149, 9.998], [5.434, 0.229, 8.036], [4.122, 8.143, 6.222], [3.974, 4.004, 16.702], [6.134, 4.733, 8.91], [9.126, 5.378, 7.422], [7.634, 10.082, 6.38], [3.843, 5.244, 7.415], [2.154, 2.312, 20.272], [5.712, 7.609, 22.628], [5.71, 10.332, 22.435], [9.349, 3.27, 20.541], [9.211, 7.608, 22.627], [7.463, 5.122, 24.39], [5.758, 3.018, 16.895], [5.204, 1.73, 18.608], [9.214, 10.332, 22.435], [0.461, 2.681, 24.44], [9.211, 3.829, 24.016], [7.614, 5.599, 18.339], [6.874, 10.041, 17.568], [3.96, 5.123, 24.39], [9.209, 2.358, 22.627], [7.796, 4.911, 15.147], [3.96, 7.931, 24.442], [7.461, 2.681, 24.445], [9.379, 7.446, 20.228], [7.443, 2.355, 20.82], [0.604, 6.634, 20.887], [9.213, 9.078, 24.018], [0.462, 7.93, 24.441], [0.462, 10.373, 24.392], [8.687, 10.293, 14.176], [2.208, 5.438, 20.023], [0.916, 5.472, 15.619], [6.828, 1.193, 16.606], [2.104, 7.409, 19.101], [6.144, 9.646, 19.532], [9.194, 7.135, 18.338], [0.46, 5.123, 24.39], [2.212, 3.828, 24.016], [5.575, 7.828, 20.346], [4.76, 9.425, 17.452], [10.347, 1.377, 16.572], [7.461, 10.371, 24.392], [8.765, 5.032, 19.869], [2.224, -0.033, 19.493], [9.213, 5.082, 22.432], [3.94, 6.535, 20.819], [2.212, 10.331, 22.435], [5.712, 5.083, 22.434], [5.712, 2.358, 22.629], [1.632, 2.211, 18.375], [5.712, 3.829, 24.017], [7.461, 6.494, 22.916], [1.179, 4.872, 13.046], [1.219, 5.164, 18.186], [9.891, 3.61, 14.85], [2.212, 2.357, 22.627], [5.989, 6.998, 18.564], [3.962, 2.682, 24.443], [3.961, 1.242, 22.918], [5.557, 2.893, 20.249], [7.462, 7.93, 24.444], [2.21, 5.082, 22.433], [2.212, 9.078, 24.017], [6.366, 3.995, 18.811], [7.453, 7.17, 20.82], [0.46, 6.493, 22.916], [5.712, 9.079, 24.018], [0.46, 1.242, 22.917], [2.211, 7.609, 22.625], [3.961, 10.372, 24.393], [0.328, 1.474, 20.797], [0.91, 9.273, 17.433], [1.982, 8.682, 20.588], [4.036, 1.437, 20.804], [7.46, 1.243, 22.918], [3.961, 6.494, 22.916], [4.268, -0.035, 19.152], [8.472, 8.237, 14.179], [8.612, 9.381, 10.422], [5.075, 10.202, 14.285], [10.103, 7.95, 15.512], [5.13, 7.367, 16.449], [6.552, 1.227, 14.135], [7.023, 8.555, 16.245], [0.946, 7.232, 17.042], [8.659, 10.089, 18.406], [4.21, 7.838, 14.462], [0.574, 0.948, 14.408], [6.648, 6.605, 14.56], [8.842, 4.81, 16.921], [9.392, 7.852, 12.328], [9.552, 2.576, 18.703], [3.971, 9.07, 20.592], [3.745, 9.018, 12.38], [0.89, 3.918, 20.53], [0.321, 3.463, 17.024], [3.562, 5.918, 12.349], [5.387, 6.847, 12.675], [10.538, 0.366, 18.539], [3.545, 3.869, 20.072], [8.827, 6.762, 9.823], [3.165, 7.075, 16.723], [6.398, 5.312, 16.643]]}, "run_times": ["melt and quench of 2 cells with the learned potential PET-MAD, 64 runs (170 atoms): 2,748 to 5,863 s each on 4 vCPUs (AMD EPYC, Intel Xeon).", "r²SCAN relaxation in VASP, 128 runs (170 atoms): 1,240 to 6,112 s each on 16 vCPUs (AMD EPYC, Intel Xeon).", "HSE06 single point in VASP, 4 runs (170 atoms): 1,778 to 3,280 s each on 16 vCPUs (AMD EPYC)."]}